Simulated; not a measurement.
{"step": "Ru(cymene)(chd)* → Ru(chd)* + cymene*", "covered_by": "CO*, 10 in the cell, or 5.9 a nm²", "abbreviations": {"cymene": "p-cymene, C10H14", "chd": "1,3-cyclohexadiene, C6H8"}, "face": "Ru(10-15)", "about": "Part of a network of reactions for the thermal atomic layer deposition of Ru on itself. The slab was cut from the crystal at rev-vdW-DF2's lattice (a = 2.711, c = 4.276 Å), and is 7.2 Å thick, with its lowest 50% of atoms held. It has narrow (0001) terraces, between steps of both close-packed sorts. In rev-vdW-DF2's tests of this slab with Cl, CO and an adatom, a finer k-mesh than the energies' moved an energy of adsorption by up to 0.01 eV (0.6%), a wider cell (where the site was the same) by 0.01 eV (0.6%), and more held layers by 0.13 eV (7.0%), where the percentages are of those energies' mean size.", "method": "Plane-wave PAW DFT in our DFT code. rev-vdW-DF2 made the structures and vibrations, from starts that learned potentials proposed, and r²SCAN+rVV10, optB88-vdW and RPBE are single points on those structures. optB88-vdW is close kin to rev-vdW-DF2, so their agreement shows little. RPBE has no dispersion, so it binds large fragments too weakly, to the slab and to each other. A star marks what is adsorbed. Energies are electronic, with no zero-point energy unless they say so. PET-MAD ran with D3 dispersion. The slab is Ru100, with its lowest 50 atoms held, in a cell of 1.69 nm² by 25 Å, with a dipole correction. Its k-mesh is 2×2 shifted for structures and 2×2 shifted for energies, which are extrapolated from a Gaussian smearing of 0.2 eV. Each energy had a search for lower electronic states. rev-vdW-DF2's also tested for a magnet, and the other methods have spin only where it found one. In a bond or a structure the slab's atoms are marked (s) and the layer's (l), and z is from the slab's highest atom under the layer alone. Atoms count as bonded within 1.22 times the sum of their covalent radii plus 0.1 Å, and hollows of different stacking aren't told apart. Wavenumbers are with the slab held still, so by the reduced mass the stretch of a bond to one of its atoms is too low, by up to about half where that atom is much the lighter. The layer is held still too, so the stretch of a heavy atom's bond to one of its light atoms can be several times too low. The layer's copies are spectators, and whatever the equation names is added to them. Every structure has that same count, which stay whole on the slab but are arranged anew, and its energy is taken against the layer alone, as its own search arranged it, which needn't be the lowest way. What is added can squeeze the spectators into the rest of a small cell, which can cost more than on a wide face at this coverage. Only a metal atom that is added, bare or in a complex, may bond to spectators, and not if one of its ligands is their like. Any other bond to one counts as another species, and so as another step. Whether such a layer would form, or last at a process's temperature, isn't tested here. Each reactant and product is at its lowest found, in a cell of its own with the whole layer. But Ru(cymene)(chd)* was sought by landing the free molecule, so a lower form may lie behind a barrier. A path may pass through such a form, and the values still count from the given one.", "the_layer_alone_in_rev-vdW-DF2": {"copies_by_their_bonds": {"C to 2 Ru": 10}}, "search": "The learned potential PET-MAD began 32 scans, tried tops in 80 further arrangements of the spectators, and refined the lowest. A further search put DFT's top on the clean face among the spectators. DFT tried only the lowest few paths, and a lower one may exist. Moves between sites, of the spectators too, are taken to be faster than the step.", "known_errors": ["Against 15 barriers of small molecules on Ru, Rh, Ir and NiAl, derived from measurements (three are those of functionals that match molecular beams, one of them RPBE), the mean absolute error was 0.41 eV (46% of the mean size) in rev-vdW-DF2, 0.50 (55%) in r²SCAN+rVV10, 0.35 (39%) in optB88-vdW and 0.16 (18%) in RPBE. On average rev-vdW-DF2 put the 7 from the gas 0.56 eV (77%) too low, the 5 splittings on the surface 0.29 eV (31%) too low and the 3 recombinations 0.28 eV (22%) too high. In rev-vdW-DF2, 29 differences between them of over 0.2 eV (0.87 on average) were 58% off, and 86% had the right sign. So rev-vdW-DF2 missed our pass mark (0.2 eV and 25%, with differences under 50% off and 85% right in sign). RPBE met it. Trends between faces are barely tested. No measured case had a halogen, a precursor or a large ligand, or was on Mo or a silicide.", "In all 26 whole reactions that were checked against tabulated enthalpies (of metal halides, carbonyls and RuO₄), all four methods put the way from the gaseous precursor to the film too far uphill, by a mean 1.6 to 1.9 eV a molecule (47% to 57% of the mean size). Their spread doesn't show this error, and how it's shared among the steps is unknown.", "That check is of clean faces. Among spectators only two values were checked, water's binding among O on Ru and CO's barrier to burning among O on Rh (with 0.44 of a layer, against the measured 0.5), and the mean absolute error was 0.18 eV (20% of the mean size) in rev-vdW-DF2, 0.33 (37%) in r²SCAN+rVV10, 0.18 (21%) in optB88-vdW and 0.27 (30%) in RPBE. These are too few for a pass.", "A lower arrangement may exist. A fragment that is no step's reactant has seldom had such a start.", "Of 161 random states and tops on covered faces, a search twice as long from another seed found one lower by over 0.1 eV for 29 (18%), by 1.12 eV at most, and only a higher one for 25. It found one for 1 of the 2 that had none.", "In 14 random cases with no spin in the narrower cells, VASP's r²SCAN+rVV10 gave the saddles' heights over their two ends within 0.008 eV of this program's on average (1.0% of their mean size), and 0.04 eV at worst."], "outcome": "On the lowest proposed path DFT couldn't converge this step's saddle, so the barrier is only an estimate, which may be too high or too low. The top is no stationary point: DFT relaxed it with its reacting coordinates held where PET-MAD's path was highest, and with springs on any other bond within the adsorbate that was about to part. Its distances from the slab were held too, as a first relaxation slid away from that point or was otherwise unsound. ", "top_above_the_reactants_eV": {"clean": {"r²SCAN+rVV10": 0.67, "optB88-vdW": 0.67, "RPBE": 0.78}}, "top_above_the_free_molecule_eV": {"clean": {"rev-vdW-DF2": -5.01, "r²SCAN+rVV10": -5.73, "optB88-vdW": -4.84, "RPBE": -1.27}}, "in_rev-vdW-DF2": {"apart": {"Ru(cymene)(chd)*": "Ru to 5 Ru; C to 1 Ru (×9)"}, "at_the_top": {"bonds_to_the_slab_Å": {"Ru1–Ru(s)": [2.46, 2.56, 2.58, 2.63, 2.67], "C6–Ru(s)": [2.51], "C9–Ru(s)": [2.34], "C22–Ru(s)": [2.27], "C24–Ru(s)": [2.34], "C26–Ru(s)": [2.52], "C28–Ru(s)": [2.25], "C30–Ru(s)": [2.15]}, "own_bonds_Å": {"C2–C6": 1.51, "C6–C7": 1.43, "C7–C9": 1.47, "C9–C11": 1.44, "C11–C12": 1.52, "C12–C14": 1.53, "C12–C18": 1.54, "C11–C22": 1.42, "C6–C24": 1.45, "Ru1–C26": 2.33, "C26–C28": 1.49, "C28–C30": 1.44, "C30–C32": 1.5, "C32–C35": 1.54, "Ru1–C38": 2.12, "C35–C38": 1.5}, "bader_charge_e": -0.1, "bader_charges_e": {"Ru1": 0.22, "C2": 0.03, "C6": -0.07, "C7": -0.12, "C9": -0.12, "C11": -0.04, "C12": 0.06, "C14": 0.01, "C18": 0.02, "C22": -0.12, "C24": -0.17, "C26": -0.16, "C28": -0.18, "C30": -0.11, "C32": 0.05, "C35": 0.05, "C38": -0.16}, "work_function_eV": {"the_layer_alone": 6.59, "with_it": 4.97}, "wavenumbers_cm-1": "13i 48 81 97 104 114 115 133 137 156 160 175 185 192 205 220 249 253 257 280 288 305 316 346 369 381 407 414 434 487 505 518 522 548 558 629 649 683 721 773 775 784 789 822 843 854 867 870 889 898 899 927 933 944 967 973 986 1012 1015 1030 1035 1086 1095 1104 1114 1124 1142 1161 1170 1193 1241 1249 1253 1278 1282 1291 1309 1315 1326 1333 1348 1354 1367 1377 1378 1390 1403 1407 1413 1416 1426 1432 1439 1454 1456 2679 2886 2894 2928 2940 2950 2958 2959 2980 2991 2993 3005 3015 3019 3041 3042 3046 3054 3062 3068 3093 3098", "to_the_nearest_spectators_Å": ["H29–O(l) 2.26", "H34–O(l) 2.31", "H33–O(l) 2.35"]}}, "notes": ["In RPBE the reactant lies above the free molecule at this structure, so barriers and rates from that state mean little there."], "doubts": ["The barrier to getting through the layer from the gas has no estimate here, and may be what limits this step.", "Some of these results are doubtful; see the notes after them."], "notes_on_the_results": {"doubts": ["Ru(cymene)(chd)* has a ring that lies on the surface, and holds its Ru by only one carbon, so it's well on the way to splitting.", "Ru(cymene)(chd)* on the clean face has a ring that lies on the slab, and holds its Ru by only one carbon, so it's well on the way to splitting."]}, "run_times": ["a search for a fragment's layers with the learned potential PET-MAD (170 atoms): 7,143 s on 16 vCPUs (AMD EPYC).", "anneals by molecular dynamics, and relaxations with a learned potential, and not DFT (120 atoms): 60 s on one shared H100.", "relaxations with a learned potential, and not DFT (120 atoms): 2 s on one shared H100.", "rev-vdW-DF2 relaxation of a slab in our DFT code, 4 runs (120 atoms): 551 to 918 s each on 16 vCPUs (AMD EPYC, Intel Xeon).", "rev-vdW-DF2 single point on a slab in our DFT code, with a search for lower electronic states, 3 runs (120 to 159 atoms): 83 to 2,166 s each on 16 vCPUs (Intel Xeon).", "a search for a fragment's poses with the learned potential PET-MAD (139 atoms): 2,611 s on 16 vCPUs (AMD EPYC).", "a search for a step's saddles with the learned potential PET-MAD, 3 runs (139 to 159 atoms): 1,980 to 2,619 s each on 16 vCPUs (AMD EPYC).", "a search for a fragment's poses among spectators with the learned potential PET-MAD (159 atoms): 1,974 s on 16 vCPUs (AMD EPYC).", "rev-vdW-DF2 search for a saddle and its ends in our DFT code, with the learned potential PET-MAD choosing the steps, 2 runs (159 atoms): 4,592 to 7,645 s each on 16 vCPUs (AMD EPYC).", "r²SCAN+rVV10 single point on a slab in our DFT code, with a search for lower electronic states, 2 runs (120 to 159 atoms): 372 to 1,995 s each on 16 vCPUs (AMD EPYC, Intel Xeon).", "optB88-vdW single point on a slab in our DFT code, with a search for lower electronic states, 2 runs (120 to 159 atoms): 145 to 231 s each on 16 vCPUs (Intel Xeon).", "RPBE single point on a slab in our DFT code, with a search for lower electronic states, 2 runs (120 to 159 atoms): 59 to 60 s each on 16 vCPUs (AMD EPYC, Intel Xeon).", "rev-vdW-DF2 relaxation of a held top in our DFT code, with the learned potential PET-MAD choosing the steps (159 atoms): 289 s on 16 vCPUs (Intel Xeon).", "rev-vdW-DF2 force constants of an adsorbate by finite differences in our DFT code, 7 runs (159 atoms): 1,296 to 2,020 s each on 16 vCPUs (AMD EPYC)."]}